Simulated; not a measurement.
{"formula": "Ru2ZrGa", "space_group": "Fm-3m", "property": "Bader charges", "method": {"name": "r²SCAN, with Bader's analysis of the density", "program": "our DFT code", "known_error": "In our tests on over 100 crystals, our DFT code's and VASP's mean charges of an element differed by 0.01 e in the median, and by about 0.3 e at most, in perchlorates, where our DFT code's match a calculation with all the electrons."}, "notes": ["A Bader charge is not an oxidation state: in a salt it's usually smaller, and in an alloy it also counts how the atoms share the space.", "Our own script averages the atoms' charges, and gives any maximum of the density on a bond between two like atoms of a non-metal or metalloid to those atoms.", "Electrons between the atoms, as in an electride, count as an atom's unless the density has a maximum there."], "structure": {"cell": {"a": 6.26}, "sites": [["Ru", "8c", 0.25, 0.25, 0.25], ["Zr", "4a", 0, 0, 0], ["Ga", "4b", 0.5, 0.5, 0.5]], "relaxed_in": "r²SCAN", "starting_structure": "a calculated one from the Materials Project"}, "values": {"mean_charges_e": {"Ru": -0.91, "Zr": 1.56, "Ga": 0.25}, "mean_basin_volumes_Å3": {"Ru": 18.2, "Zr": 12.1, "Ga": 12.8}}, "ground_state": {"method": "r²SCAN", "program": "our DFT code", "energy_above_hull_meV_per_atom": 5, "magnetic_order": "none"}, "run_times": {"this_property": ["Our DFT code, r²SCAN single point with Bader charges (4 atoms, 15×15×15 k-mesh): 11 s on 4 vCPUs (AMD EPYC)."]}}